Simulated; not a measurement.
{"material": "Al(111) on LaOBr(001) (matlockite structure)", "family": "metal films on oxides and halides", "design": {"metal": "Al(111)", "substrate": "LaOBr(001)"}, "interface": "Al(111) on LaOBr(001) (matlockite structure)", "metal_structure": "fcc", "model": "A clean film on a clean face, at 0 K. It is strained to a common cell with at least six of its atoms to a layer, and never to a smaller one or a multiple of that, even where the two lattices match, so it usually meets the face at many different sites. The work of adhesion is the work to part them, or twice the metal's surface energy if that is less. The contact angle follows from it by the Young–Dupré equation.", "method": "r²SCAN+rVV10 with PAW, in the DFT code. The learned potential PET-MAD searched for the face's reconstruction and the film's placing, and DFT relaxed the lowest that it found, with the ceramic's lower half held and the film's outer layers rigid. There is no dipole correction. Each material's crystal, the ceramic's surface energy and the metal's were calculated once beforehand, and aren't among this design's timed runs. The crystals are from the DFT code, and a surface energy whose method isn't given above is from the DFT code.", "check_against_measurements": {"summary": "The work of adhesion was compared with published wetting, mostly read at second hand (Harding 1970, Ogino 1973, Li 1992, Gladkikh 2015, and others). Nearly all is of liquid drops, whose works were divided by 0.78, the median ratio of the liquids' measured tensions to the calculated surface energies. On 46 pairs, changes were 0.73 J/m² off, against 0.84 for predicting none, but changes of substrate alone were no better than predicting none, and Fe, Co and Ni on silica came out about 1 J/m² too low. So the least change is supported only for a change of metal. A single contact angle, fitted to all pairs, does better, at 0.60. Pairs that reacted in the laboratory were left out, though some are allowed here, such as Ti on MgO. The angle was not scored, and the height and the barrier are unchecked. Three pairs that were found later, on Y₂O₃ and BaTiO₃, were missed by 0.4 to 0.6 J/m², and leave those figures nearly as they are. Only 16 of the listed crystals were compared, so the rest are unchecked, as are films of Sb, Bi and compounds.", "properties": {"work of adhesion": {"bar": "missed, with an error in a change of 0.73 J/m² where at most 0.45 was allowed, and 73% of signs right where 80% were needed", "least_change_taken_as_resolved": "0.8 J/m²"}}, "failed": {"a work of adhesion's change between two substrates": "an error in a change of 0.68 J/m², against a bar of 0.45 and 0.60 for predicting no change"}}, "work_of_adhesion_J_per_m2": 0.26, "work_to_part_J_per_m2": 0.26, "work_to_part_before_sides_relax_J_per_m2": 0.26, "work_to_part_by_PET_MAD_J_per_m2": 0.05, "given_back_as_sides_relax_J_per_m2": {"film": 0.0, "ceramic": 0.0}, "contact_angle_degrees": 139, "metal_surface_energy_J_per_m2": 1.03, "ceramic_surface_energy_mean_of_both_faces_J_per_m2": 0.23, "first_layer_above_highest_ceramic_atom_angstrom": 3.53, "first_layer_to_nearest_ceramic_atom": {"Al–Br": {"least_angstrom": 3.55, "mean_angstrom": 3.91, "film_atoms": 15, "film_atoms_near_the_least": 8, "near_means_within_angstrom": 0.35}, "Al–La": {"least_angstrom": 5.12, "mean_angstrom": 5.39, "film_atoms": 15, "film_atoms_near_the_least": 10, "near_means_within_angstrom": 0.35}, "Al–O": {"least_angstrom": 6.3, "mean_angstrom": 6.41, "film_atoms": 15, "film_atoms_near_the_least": 15, "near_means_within_angstrom": 0.35}}, "in_the_top_angstrom_of_a_cell_of_the_bare_face": "1 Br", "area_angstrom2": 103.0, "film_principal_strains": [0.0176, -0.0208], "angle_as_laid_between_film_shortest_in_plane_bond_and_face_shortest_repeat_degrees": 0.0, "k_mesh": [3, 2, 1], "electron_barrier_with_HSE06_edges_eV": 1.37, "ceramic_HSE06_gap_on_its_mesh_eV": 5.19, "barrier_range_over_the_middle_atoms_eV": 0.01, "barrier_definition": "The bulk's HSE06 conduction edge, lined up on the electrostatic potential at the slab's middle atoms, less the slab's r²SCAN+rVV10 Fermi level. The range is the span of those atoms' line-ups. That span is between single sites of a thin, relaxed slab, and isn't the mean's error. In 173 test designs the innermost atoms alone moved the mean by at most about 0.25 eV.", "crystals": ["LaOBr is indexed in P4/nmm, with a = 4.143 Å, c = 7.410 Å, as DFT relaxed it. It started from the Crystallography Open Database's entry 1530049, which PET-MAD relaxed first."], "structure_relaxed_by_PET_MAD": {"cell_angstrom": [[-8.287, 0.0, 0.0], [-4.143, -12.43, 0.0], [0.0, 0.0, 34.185]], "elements": ["Br", "Br", "Br", "Br", "Br", "Br", "La", "La", "La", "La", "La", "La", "O", "O", "O", "O", "O", "O", "O", "O", "O", "O", "O", "O", "La", "La", "La", "La", "La", "La", "Br", "Br", "Br", "Br", "Br", "Br", "Br", "Br", "Br", "Br", "Br", "Br", "La", "La", "La", "La", "La", "La", "O", "O", "O", "O", "O", "O", "O", "O", "O", "O", "O", "O", "La", "La", "La", "La", "La", "La", "Br", "Br", "Br", "Br", "Br", "Br", "Al", "Al", "Al", "Al", "Al", "Al", "Al", "Al", "Al", "Al", "Al", "Al", "Al", "Al", "Al", "Al", "Al", "Al", "Al", "Al", "Al", "Al", "Al", "Al", "Al", "Al", "Al", "Al", "Al", "Al", "Al", "Al", "Al", "Al", "Al", "Al", "Al", "Al", "Al", "Al", "Al", "Al", "Al", "Al", "Al", "Al", "Al", "Al", "Al", "Al", "Al", "Al", "Al", "Al", "Al", "Al", "Al", "Al", "Al", "Al"], "positions_angstrom": [[-6.217, -8.289, 5.5], [-6.217, -4.145, 5.5], [-10.36, -8.289, 5.5], [-2.073, -4.145, 5.5], [-2.073, -0.002, 5.5], [-6.217, -0.002, 5.5], [-8.289, -6.217, 7.087], [-8.289, -2.074, 7.087], [-4.145, -6.217, 7.087], [-4.145, -2.074, 7.087], [-8.289, -10.36, 7.087], [-4.145, -10.36, 7.087], [-8.289, -8.289, 8.278], [-8.289, -4.145, 8.278], [-4.146, -8.289, 8.278], [-4.146, -4.145, 8.278], [-4.146, -0.002, 8.278], [-0.002, -0.002, 8.278], [-6.217, -6.217, 8.278], [-6.217, -2.073, 8.278], [-2.074, -6.217, 8.278], [-2.074, -2.073, 8.278], [-6.217, -10.36, 8.278], [-10.361, -10.36, 8.278], [-6.217, -8.289, 9.472], [-6.217, -4.145, 9.472], [-10.36, -8.289, 9.472], [-2.074, -4.145, 9.472], [-2.074, -0.002, 9.472], [-6.217, -0.002, 9.472], [-8.287, -6.215, 10.97], [-8.287, -2.072, 10.97], [-4.143, -6.215, 10.97], [-4.143, -2.072, 10.97], [-8.287, -10.359, 10.97], [-4.143, -10.359, 10.97], [-6.218, -8.296, 13.078], [-6.215, -4.138, 13.08], [-10.358, -8.295, 13.079], [-2.075, -4.137, 13.079], [-2.077, -0.001, 13.095], [-6.214, -0.001, 13.096], [-8.289, -6.218, 14.53], [-8.288, -2.072, 14.554], [-4.145, -6.215, 14.53], [-4.146, -2.069, 14.558], [-8.289, -10.364, 14.558], [-4.145, -10.361, 14.554], [-8.285, -8.288, 15.777], [-8.286, -4.144, 15.765], [-4.143, -8.287, 15.762], [-4.142, -4.143, 15.778], [-4.142, -0.002, 15.828], [0.0, -0.001, 15.796], [-6.214, -6.217, 15.763], [-6.21, -2.069, 15.794], [-2.07, -6.217, 15.762], [-2.076, -2.069, 15.796], [-6.219, -10.366, 15.796], [-10.353, -10.366, 15.792], [-6.214, -8.275, 16.945], [-6.219, -4.155, 16.945], [-10.362, -8.276, 16.944], [-2.07, -4.156, 16.945], [-2.065, -0.0, 16.972], [-6.226, 0.0, 16.971], [-8.284, -6.18, 18.543], [-8.287, -2.095, 18.56], [-4.139, -6.259, 18.539], [-4.154, -2.152, 18.633], [-8.297, -10.285, 18.628], [-4.139, -10.335, 18.555], [-16.665, -14.892, 21.578], [-11.141, -14.924, 21.788], [-18.052, -17.364, 21.727], [-13.906, -14.921, 21.813], [-12.518, -17.419, 21.776], [-11.12, -19.924, 21.726], [-15.267, -17.365, 21.717], [-13.916, -19.926, 21.736], [-12.521, -22.393, 21.589], [-16.664, -19.871, 21.773], [-15.288, -22.371, 21.783], [-9.778, -12.432, 21.756], [-18.047, -22.374, 21.808], [-12.522, -12.434, 21.832], [-15.263, -12.432, 21.754], [-16.669, -13.297, 24.045], [-11.136, -13.28, 24.097], [-9.753, -15.763, 24.059], [-13.914, -13.276, 24.1], [-12.523, -15.766, 24.103], [-11.141, -18.257, 24.071], [-15.297, -15.765, 24.061], [-13.906, -18.256, 24.071], [-12.525, -20.753, 24.048], [-16.666, -18.239, 24.055], [-15.282, -20.732, 24.082], [-13.894, -23.22, 24.065], [-18.054, -20.729, 24.083], [-16.666, -23.214, 24.105], [-19.445, -23.222, 24.067], [-8.384, -11.651, 26.382], [-11.146, -11.651, 26.382], [-9.765, -14.137, 26.382], [-13.909, -11.651, 26.382], [-12.528, -14.137, 26.382], [-11.146, -16.623, 26.382], [-15.29, -14.137, 26.382], [-13.909, -16.623, 26.382], [-12.528, -19.109, 26.382], [-16.671, -16.623, 26.382], [-15.29, -19.109, 26.382], [-13.909, -21.595, 26.382], [-18.052, -19.109, 26.382], [-16.671, -21.595, 26.382], [-19.433, -21.595, 26.382], [-16.671, -14.966, 28.685], [-11.146, -14.966, 28.685], [-18.052, -17.452, 28.685], [-13.909, -14.966, 28.685], [-12.528, -17.452, 28.685], [-11.146, -19.938, 28.685], [-15.29, -17.452, 28.685], [-13.909, -19.938, 28.685], [-12.528, -22.424, 28.685], [-16.671, -19.938, 28.685], [-15.29, -22.424, 28.685], [-9.765, -12.48, 28.685], [-18.052, -22.424, 28.685], [-12.528, -12.48, 28.685], [-15.29, -12.48, 28.685]]}, "structure_relaxed_by_DFT": {"cell_angstrom": [[-8.287, 0.0, 0.0], [-4.143, -12.43, 0.0], [0.0, 0.0, 34.185]], "elements": ["Br", "Br", "Br", "Br", "Br", "Br", "La", "La", "La", "La", "La", "La", "O", "O", "O", "O", "O", "O", "O", "O", "O", "O", "O", "O", "La", "La", "La", "La", "La", "La", "Br", "Br", "Br", "Br", "Br", "Br", "Br", "Br", "Br", "Br", "Br", "Br", "La", "La", "La", "La", "La", "La", "O", "O", "O", "O", "O", "O", "O", "O", "O", "O", "O", "O", "La", "La", "La", "La", "La", "La", "Br", "Br", "Br", "Br", "Br", "Br", "Al", "Al", "Al", "Al", "Al", "Al", "Al", "Al", "Al", "Al", "Al", "Al", "Al", "Al", "Al", "Al", "Al", "Al", "Al", "Al", "Al", "Al", "Al", "Al", "Al", "Al", "Al", "Al", "Al", "Al", "Al", "Al", "Al", "Al", "Al", "Al", "Al", "Al", "Al", "Al", "Al", "Al", "Al", "Al", "Al", "Al", "Al", "Al", "Al", "Al", "Al", "Al", "Al", "Al", "Al", "Al", "Al", "Al", "Al", "Al"], "positions_angstrom": [[-6.217, -8.289, 5.5], [-6.217, -4.145, 5.5], [-10.36, -8.289, 5.5], [-2.073, -4.145, 5.5], [-2.073, -0.002, 5.5], [-6.217, -0.002, 5.5], [-8.289, -6.217, 7.087], [-8.289, -2.074, 7.087], [-4.145, -6.217, 7.087], [-4.145, -2.074, 7.087], [-8.289, -10.36, 7.087], [-4.145, -10.36, 7.087], [-8.289, -8.289, 8.278], [-8.289, -4.145, 8.278], [-4.146, -8.289, 8.278], [-4.146, -4.145, 8.278], [-4.146, -0.002, 8.278], [-0.002, -0.002, 8.278], [-6.217, -6.217, 8.278], [-6.217, -2.073, 8.278], [-2.074, -6.217, 8.278], [-2.074, -2.073, 8.278], [-6.217, -10.36, 8.278], [-10.361, -10.36, 8.278], [-6.217, -8.289, 9.472], [-6.217, -4.145, 9.472], [-10.36, -8.289, 9.472], [-2.074, -4.145, 9.472], [-2.074, -0.002, 9.472], [-6.217, -0.002, 9.472], [-8.287, -6.215, 10.97], [-8.287, -2.072, 10.97], [-4.143, -6.215, 10.97], [-4.143, -2.072, 10.97], [-8.287, -10.359, 10.97], [-4.143, -10.359, 10.97], [-6.215, -8.289, 13.006], [-6.215, -4.142, 13.005], [-10.358, -8.289, 13.006], [-2.072, -4.142, 13.006], [-2.072, -0.0, 13.008], [-6.215, -0.0, 13.008], [-8.286, -6.216, 14.494], [-8.286, -2.071, 14.498], [-4.143, -6.216, 14.494], [-4.143, -2.071, 14.498], [-8.287, -10.36, 14.498], [-4.143, -10.36, 14.498], [-8.287, -8.288, 15.69], [-8.286, -4.144, 15.688], [-4.143, -8.288, 15.689], [-4.143, -4.144, 15.69], [-4.143, -0.0, 15.698], [0.0, -0.0, 15.694], [-6.215, -6.216, 15.688], [-6.214, -2.071, 15.693], [-2.072, -6.216, 15.688], [-2.072, -2.071, 15.693], [-6.216, -10.36, 15.694], [-10.358, -10.36, 15.693], [-6.215, -8.286, 16.881], [-6.215, -4.145, 16.88], [-10.359, -8.286, 16.881], [-2.071, -4.145, 16.88], [-2.071, -0.0, 16.886], [-6.216, -0.0, 16.885], [-8.287, -6.21, 18.441], [-8.286, -2.076, 18.444], [-4.143, -6.22, 18.441], [-4.144, -2.082, 18.454], [-8.288, -10.35, 18.455], [-4.143, -10.356, 18.445], [-16.664, -14.925, 21.983], [-11.137, -14.924, 21.99], [-18.048, -17.404, 21.978], [-13.904, -14.922, 21.992], [-12.521, -17.407, 21.992], [-11.136, -19.898, 21.982], [-15.28, -17.405, 21.984], [-13.904, -19.897, 21.983], [-12.521, -22.38, 21.985], [-16.664, -19.898, 21.99], [-15.281, -22.377, 21.99], [-9.761, -12.436, 21.973], [-18.048, -22.376, 21.99], [-12.521, -12.438, 21.992], [-15.279, -12.437, 21.974], [-16.661, -13.291, 24.31], [-11.135, -13.288, 24.312], [-9.754, -15.777, 24.309], [-13.899, -13.287, 24.311], [-12.517, -15.778, 24.317], [-11.136, -18.262, 24.314], [-15.28, -15.777, 24.312], [-13.898, -18.262, 24.315], [-12.517, -20.75, 24.312], [-16.661, -18.263, 24.314], [-15.279, -20.748, 24.311], [-13.898, -23.236, 24.312], [-18.042, -20.746, 24.31], [-16.661, -23.236, 24.318], [-19.424, -23.237, 24.313], [-8.379, -11.642, 26.646], [-11.142, -11.642, 26.646], [-9.76, -14.128, 26.646], [-13.904, -11.642, 26.646], [-12.523, -14.128, 26.646], [-11.142, -16.614, 26.646], [-15.285, -14.128, 26.646], [-13.904, -16.614, 26.646], [-12.523, -19.1, 26.646], [-16.666, -16.614, 26.646], [-15.285, -19.1, 26.646], [-13.904, -21.586, 26.646], [-18.047, -19.1, 26.646], [-16.666, -21.586, 26.646], [-19.428, -21.586, 26.646], [-16.666, -14.957, 28.95], [-11.142, -14.957, 28.95], [-18.047, -17.443, 28.95], [-13.904, -14.957, 28.95], [-12.523, -17.443, 28.95], [-11.142, -19.929, 28.95], [-15.285, -17.443, 28.95], [-13.904, -19.929, 28.95], [-12.523, -22.415, 28.95], [-16.666, -19.929, 28.95], [-15.285, -22.415, 28.95], [-9.76, -12.471, 28.95], [-18.047, -22.415, 28.95], [-12.523, -12.471, 28.95], [-15.285, -12.471, 28.95]]}, "run_times": ["search of a film's placings with PET-MAD (132 atoms): 73 s on 16 vCPUs (AMD EPYC).", "r²SCAN+rVV10 relaxation of a slab, 5 runs (60 to 132 atoms): 26 to 246 s each on 16 vCPUs (AMD EPYC).", "r²SCAN+rVV10 relaxation of a joined cell (132 atoms): 1,303 s on 16 vCPUs (Intel Xeon).", "r²SCAN+rVV10 relaxation of a bare slab, 2 runs (72 atoms): 127 to 132 s each on 16 vCPUs (Intel Xeon).", "r²SCAN+rVV10 relaxation of a bare film in the DFT code, 2 runs (60 atoms): 47 to 87 s each on 16 vCPUs (AMD EPYC, Intel Xeon).", "r²SCAN+rVV10 single point of a crystal (6 atoms): 7 s on 16 vCPUs (AMD EPYC).", "HSE06 single point of a crystal (6 atoms): 12 s on 16 vCPUs (AMD EPYC).", "r²SCAN+rVV10 single point of a joined cell (132 atoms): 73 s on 16 vCPUs (Intel Xeon)."]}